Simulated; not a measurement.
{"step": "SiH2F* → SiHF* + H*", "face": "CoSi(100)", "about": "Part of a network of reactions for the thermal atomic layer deposition of CoSi on itself. The slab was cut from the crystal at rev-vdW-DF2's lattice (a = 4.419 Å), and is 7.5 Å thick, with its lowest 50% of atoms held and Co and Si outermost. In rev-vdW-DF2 it had the lowest surface energy, by only 1 to 3%, of 29 endings of 6 low-index faces that aren't polar, each in its smallest cell, at chemical potentials midway between those of the film's equilibria with its two neighbouring solids. In rev-vdW-DF2's tests of this slab with Cl, CO and an adatom, a finer k-mesh than the energies' moved an energy of adsorption by up to 0.008 eV (0.5%), a wider cell (where the site was the same) by 0.005 eV (0.3%), and more held layers by 0.01 eV (0.7%), where the percentages are of those energies' mean size. The clean slab has no moment in rev-vdW-DF2, but r²SCAN+rVV10 has a magnetic state that is 20 meV an atom lower, which isn't used.", "method": "Plane-wave PAW DFT in our DFT code. rev-vdW-DF2 made the structures and vibrations, from starts that learned potentials proposed, and r²SCAN+rVV10, optB88-vdW and RPBE are single points on those structures. optB88-vdW is close kin to rev-vdW-DF2, so their agreement shows little, and RPBE has no dispersion, so it binds large fragments too weakly. A star marks what is adsorbed. Each fragment is alone in its cell on a clean face, where a film that grows is crowded and rough. Energies are electronic, with no zero-point energy unless they say so. The slab is Co48Si48, with its lowest 48 atoms held, in a cell of 1.17 nm² by 22.5 Å, with a dipole correction. Its k-mesh is 2×2 shifted for structures and 3×3 for energies, which are extrapolated from a Gaussian smearing of 0.2 eV. Each energy had a search for lower electronic states. rev-vdW-DF2's also tested for a magnet, and the other methods have spin only where it found one. Wavenumbers are with the slab held still, so by the reduced mass the stretch of a bond to one of its atoms is too low, by up to about half where that atom is much the lighter. Reactants and products are each at their lowest found, and apart, from runs that aren't among those timed here. Atoms count as bonded within 1.22 times the sum of their covalent radii plus 0.1 Å, and hollows of different stacking aren't told apart.", "search": "The learned potential PET-MAD began 18 scans and 40 guesses with the bonds half made, and refined the lowest, which it also tried at 24 other places. Another learned potential climbed from 32 copies of the lowest tops. DFT tried 2 of the lowest paths, and a lower one may exist. Moves between sites and conformers are taken to be faster than the step. One calculator jumped between all these structures, which is the likely cause of any warning on its trajectory's energy.", "known_errors": ["Against 15 barriers of small molecules on Ru, Rh, Ir and NiAl, derived from measurements (three are those of functionals that match molecular beams, one of them RPBE), the mean absolute error was 0.41 eV (46% of the mean size) in rev-vdW-DF2, 0.50 (55%) in r²SCAN+rVV10, 0.35 (39%) in optB88-vdW and 0.16 (18%) in RPBE. On average rev-vdW-DF2 put the 7 from the gas 0.56 eV (77%) too low, the 5 splittings on the surface 0.29 eV (31%) too low and the 3 recombinations 0.28 eV (22%) too high. In rev-vdW-DF2, 29 differences between them of over 0.2 eV (0.87 on average) were 58% off, and 86% had the right sign. So rev-vdW-DF2 missed our pass mark (0.2 eV and 25%, with differences under 50% off and 85% right in sign). RPBE met it. Trends between faces are barely tested. No measured case had a halogen, a precursor or a large ligand, or was on Mo or a silicide.", "A random 162 steps were searched again on PET-MAD alone, about three times as hard and from another seed. In rev-vdW-DF2 its top was over 0.1 eV lower (about 14% of a typical barrier) in 24, and that much higher in 11. Only 10 of the lower ones were converged saddles that lead to the products, and those were at most 0.5 eV lower.", "As a test of the program alone, VASP made r²SCAN+rVV10 single points on the same structures for 1099 steps of smaller fragments without spin. Its barriers differed from our DFT code's by a mean 0.004 eV (0.6% of their mean size), and by at most 0.03."], "outcome": "The top is a saddle that was converged on DFT's forces, with a negative curvature along its mode. DFT relaxations from its two sides gave the structures before and after it. Those could stop at 0.05 eV/Å, so either may be a shelf and no true minimum.", "top_above_the_reactants_eV": {"rev-vdW-DF2": 0.29, "r²SCAN+rVV10": 0.27, "optB88-vdW": 0.33, "RPBE": 0.26, "range": "0.07 eV, 24% of their mean size (0.06 eV without RPBE)"}, "reaction_energy_eV": {"rev-vdW-DF2": 0.25, "r²SCAN+rVV10": 0.21, "optB88-vdW": 0.3, "RPBE": 0.27, "range": "0.09 eV, 35% of their mean size (0.09 eV without RPBE)", "signs": "agree"}, "rates": {"about": "By transition-state theory, at kT/h over the highest in free energy of the top and the two sides, with no tunnelling, diffusion or count of equivalent paths. Where two fragments meet, a constant is per site, and is to be multiplied by both coverages. The adsorbate's atoms vibrate harmonically on a rigid slab, with imaginary modes and those under 50 cm⁻¹ raised to that, which understates the entropy of what is loosely bound.", "°C": [200, 300, 400], "forward": {"rev-vdW-DF2_zero_point_change_to_the_top_eV": -0.08, "rev-vdW-DF2_prefactor_over_the_top_at_300_°C_per_s": "8.2e+12", "log10_rate_constant_per_s": {"rev-vdW-DF2": [10.6, 11.1, 11.4], "r²SCAN+rVV10": [10.9, 11.3, 11.6], "optB88-vdW": [10.2, 10.7, 11.1], "RPBE": [10.5, 11.0, 11.3], "range": [0.7, 0.6, 0.5], "range_without_RPBE": [0.7, 0.6, 0.5]}}, "backward": {"rev-vdW-DF2_zero_point_change_to_the_top_eV": -0.04, "rev-vdW-DF2_prefactor_over_the_top_at_300_°C_per_s": "1.1e+13", "log10_rate_constant_per_s": {"rev-vdW-DF2": [12.9, 13.0, 13.0], "r²SCAN+rVV10": [12.7, 12.8, 12.9], "optB88-vdW": [13.0, 13.0, 13.1], "RPBE": [13.0, 13.1, 13.1], "range": [0.3, 0.3, 0.2], "range_without_RPBE": [0.3, 0.2, 0.2]}}}, "in_rev-vdW-DF2": {"apart": {"SiH2F*": "Si to 2 Co and 2 Si; H to 1 Co", "SiHF*": "Si to 2 Co and 1 Si; H to 1 Co", "H*": "H to 1 Co and 1 Si"}, "along_the_path": {"before": {"eV_against_the_top_on_the_structures_mesh": -0.07, "parting_Si2–H4_Å": 1.73, "bonded": "Si to 3 Co and 2 Si; H to 1 Co (×2)"}, "top": {"eV_against_the_top_on_the_structures_mesh": 0.0, "parting_Si2–H4_Å": 2.37, "bonded": "Si to 3 Co and 2 Si; H to 1 Co (×2)"}, "after": {"eV_against_the_top_on_the_structures_mesh": 0.0, "parting_Si2–H4_Å": 2.65, "bonded": "Si to 3 Co and 2 Si; H to 1 Co (×2)"}}, "at_the_top": {"bonds_to_the_slab_Å": {"Si2–Co(s)": [2.33, 2.44, 2.45], "Si2–Si(s)": [2.39, 2.47], "H3–Co(s)": [1.59], "H4–Co(s)": [1.51]}, "own_bonds_Å": {"F1–Si2": 1.61, "Si2–H3": 1.78}, "bader_charge_e": -0.08, "bader_charges_e": {"F1": -0.85, "Si2": 1.35, "H3": -0.39, "H4": -0.18}, "work_function_eV": {"clean": 4.79, "with_it": 5.11}, "d_band_centre_of_the_bonded_atoms_when_clean_eV": -1.15, "largest_move_of_a_slab_atom_Å": 0.4, "wavenumbers_cm-1": "56i 106 138 207 252 282 404 489 821 841 1638 1842", "structure_Å": "F1 0.00 0.00 2.65; Si2 -0.41 0.40 1.14; H3 -2.13 0.21 1.54; H4 0.21 2.64 1.64; Co(s) 0.09 -0.96 -0.81; Si(s) -1.08 1.31 -0.96; Si(s) 1.77 0.52 -0.01; Co(s) 0.48 2.47 0.17; Co(s) -2.34 -0.30 0.06"}}, "run_times": ["a search for a fragment's poses with the learned potential PET-MAD (100 atoms): 333 s on 16 vCPUs (Intel Xeon).", "a search for a step's saddles with the learned potential PET-MAD (100 atoms): 874 s on 16 vCPUs (AMD EPYC).", "rev-vdW-DF2 search for a saddle and its ends in our DFT code, with the learned potential PET-MAD choosing the steps, 2 runs (100 atoms): 113 to 464 s each on 16 vCPUs (AMD EPYC).", "rev-vdW-DF2 relaxation of a slab in our DFT code (96 atoms): 26 s on 16 vCPUs (AMD EPYC).", "rev-vdW-DF2 single point on a slab in our DFT code, with a search for lower electronic states, 3 runs (96 to 100 atoms): 20 to 651 s each on 16 vCPUs (AMD EPYC, Intel Xeon).", "r²SCAN+rVV10 single point on a slab in our DFT code, with a search for lower electronic states, 2 runs (96 to 100 atoms): 140 to 452 s each on 16 vCPUs (AMD EPYC, Intel Xeon).", "optB88-vdW single point on a slab in our DFT code, with a search for lower electronic states, 2 runs (96 to 100 atoms): 38 to 43 s each on 16 vCPUs (AMD EPYC).", "RPBE single point on a slab in our DFT code, with a search for lower electronic states, 2 runs (96 to 100 atoms): 33 to 34 s each on 16 vCPUs (AMD EPYC).", "searches for saddles and their ends with a learned potential, and not DFT (100 atoms): 21 s on one shared H100.", "rev-vdW-DF2 force constants of an adsorbate by finite differences in our DFT code (100 atoms): 478 s on 16 vCPUs (Intel Xeon)."]}